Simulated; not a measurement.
{"formula": "CaH2Cl6", "space_group": "C2/c", "property": "effective masses", "method": {"name": "r²SCAN+rVV10 without spin–orbit coupling or phonons, as the bare bands' conductivity masses, averaged over each edge's carriers at 300 K", "program": "The DFT code and BoltzTraP2 26.3.1"}, "notes": ["A carrier's mass is the harmonic mean over directions.", "The distance to the next band is the least at one k-point, among the states within 0.1 eV of the edge.", "A density-of-states mass gives the effective density of states at 300 K, and can lie under the conductivity mass where a band isn't parabolic.", "Values are capped at 50 mₑ. A heavier mass is only rough, and the interpolation's noise can make it far too light.", "Coordinates of k are in the reciprocal axes of the conventional cell.", "The remaining notes are on the crystal's structure and ground state.", "The gap of a halide in r²SCAN+rVV10 is typically 25 to 35% too narrow, by our tests."], "caution": "Some of these results are doubtful; see the notes after them.", "values": {"electron_mass_mₑ": 12, "electron_masses_by_direction_mₑ": {"at 20° from a": 4.4, "at 20° from the normal to the ab plane": "over 50", "along b": "over 50"}, "electron_density_of_states_mass_mₑ": 16, "effective_density_of_conduction_states_at_300_K_per_cm3": 1.6e+21, "conduction_bottom_at": "Γ", "distance_to_the_next_conduction_band_eV": 0.0, "hole_mass_mₑ": "over 50", "hole_masses_by_direction_mₑ": {"at 2° from c": "over 50", "at 2° from the normal to the bc plane": "over 50", "along b": "over 50"}, "hole_density_of_states_mass_mₑ": 32, "effective_density_of_valence_states_at_300_K_per_cm3": 4.6e+21, "valence_top_at": "Γ", "distance_to_the_next_valence_band_eV": 0.0}, "structure": {"cell": {"a": 10.31, "b": 11.773, "c": 7.662, "beta": 104.02}, "sites": [["Ca", "4e", 0, 0.0571, 0.25], ["H", "8f", 0.2272, 0.2881, 0.2576], ["Cl", "8f", 0.0902, 0.4784, 0.481], ["Cl", "8f", 0.1387, 0.0912, 0.5942], ["Cl", "8f", 0.1393, 0.2339, 0.132]], "relaxed_in": "r²SCAN+rVV10", "starting_structure": "a calculated one from the Alexandria database"}, "ground_state": {"method": "r²SCAN+rVV10", "program": "dft", "energy_above_hull_meV_per_atom": 54, "magnetic_order": "none"}, "notes_on_the_results": {"notes": ["Electrons, whose edge lies at Γ: 4.36 mₑ at 20° from a, 58 at 20° from the normal to the ab plane and 640 along b, with a harmonic mean of 12.1. Their density-of-states mass, with all bands and valleys, is 15.7 mₑ. At the edge's own wavevector, the next band lies 0.12 eV higher. Among the states within 0.1 eV of the edge, that vertical distance falls to zero.", "Holes, whose edge lies at Γ: 54 mₑ at 2° from c, 160 at 2° from the normal to the bc plane and 300 along b, with a harmonic mean of 110. Their density-of-states mass, with all bands and valleys, is 32.5 mₑ. At the edge's own wavevector, the next band lies 0.02 eV lower. Among the states within 0.1 eV of the edge, that vertical distance falls to zero.", "HSE06 puts the conduction bottom at zone-boundary point k = (0, 1, 0), so the electrons' masses may differ from these.", "HSE06 puts the valence top at zone-boundary point k = (0, 1, 0), so the holes' masses may differ from these.", "With spin–orbit coupling the conduction bottom is at a point near k = (0, 0.33, 0), so the electrons' masses may differ from these.", "With spin–orbit coupling the valence top is at a point near k = (0.5, 0, 0.17), so the holes' masses may differ from these.", "A check of the slopes at some points suggests that the interpolation makes the electrons about 13% too heavy.", "The remaining notes are on the crystal's structure and ground state.", "The crystal's relaxation moved far from the starting structure."], "on_the_method": {"known_error": "We have no test on bands as narrow as its electrons' and holes', whose masses depend strongly on the functional, and whose real carriers often hop as small polarons."}}, "run_times": {"this_property": ["r²SCAN+rVV10 single point with band energies, 5 runs (18 atoms, 24 k-points): from 9 s (bands at 44 k-points) to 34 s (bands at 320 k-points) on 16 vCPUs (Intel Xeon), summing to 97 s.", "r²SCAN+rVV10 single point with band energies (18 atoms, 24 k-points, bands at 2 k-points): 15 s on 4 vCPUs (Intel Xeon).", "BoltzTraP2, band interpolation and Boltzmann transport (18 atoms, 6 bands, 292 irreducible k-points): 4 s on 4 vCPUs (Intel Xeon).", "Together these used 27 vCPU-minutes."]}}